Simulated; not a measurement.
{"formula": "MgNi4Rh", "space_group": "F-43m", "property": "magnetocrystalline anisotropy and orbital moments", "method": {"name": "r²SCAN with spin–orbit coupling, by second variation with a local stand-in for r²SCAN's exchange–correlation kernel in the spins' response", "program": "dft", "known_error": "We haven't tested its orbital moments against measurements."}, "notes": ["Orbital moments are means over a site's atoms, within atomic spheres, in second variation, and positive where parallel to the atom's spin.", "The finest k-mesh has 512 points, with 53 empty bands and a smearing of 0.1 eV.", "The remaining notes are on the crystal's structure and ground state.", "r²SCAN can give a metal moments that are too large, or that the real one lacks, and can choose the wrong order."], "caution": "The crystal's structure or ground state is in some doubt; see the notes after the results.", "values": {"anisotropy_constant_MJ_per_m3": null, "spin_magnetisation_T": 0.48, "orbital_moments_μB": {"spins along a": {"Ni": 0.039, "Rh": 0.088}}}, "structure": {"cell": {"a": 6.64}, "sites": [["Mg", "4a", 0, 0, 0], ["Ni", "16e", 0.6246, 0.6246, 0.6246], ["Rh", "4c", 0.25, 0.25, 0.25]], "relaxed_in": "r²SCAN", "starting_structure": "a calculated one from the Alexandria database"}, "ground_state": {"method": "r²SCAN", "program": "dft", "energy_above_hull_meV_per_atom": 111, "magnetic_order": "ferromagnetic"}, "notes_on_the_results": {"notes": ["Spin–orbit coupling is added to the collinear state by second variation. In r²SCAN the spin moments within atomic spheres are Mg −0.03, Ni 0.66, Rh 0.67 μB.", "The crystal and its order are cubic, so to second order in the coupling no direction is favoured. The fourth-order constant that is left isn't calculated. In a metal it is usually some hundredths of a MJ/m³, but can be much more where an atom has a large orbital moment.", "The remaining notes are on the crystal's structure and ground state.", "The ground state leaves out spin–orbit coupling, which is strong on Rh, and can change or remove the moments, and with them the order and any gap."]}, "run_times": {"this_property": ["r²SCAN single point with force-theorem magnetic anisotropy (6 atoms, 8×8×8 k-mesh, spin-polarised): 80 s on 4 vCPUs (Intel Xeon)."]}}